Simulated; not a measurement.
{"formula": "Cu2CdSnS4", "space_group": "I-42m", "property": "phonon spectrum", "method": {"name": "harmonic phonons by finite displacements in r²SCAN", "program": "The DFT code for the forces and phonopy 4.13 for the interpolation, with our own scripts for the force constants and sums", "known_error": "In our tests of r²SCAN on insulators without moments, the highest optical frequency at Γ, without any longitudinal shift, was typically 1.3% from the measured one (91 crystals) and the entropy at 298 K 1.2% (62), with nine in ten within about 6 and 4%, but one soft polar mode was 30% too low."}, "notes": ["The force constants are from frozen waves at 4 distinct wavevectors, on a superlattice that is at least 11 Å across.", "The sums over the modes are given whether or not the crystal survives to each temperature, and leave out anharmonicity and thermal expansion.", "An instability between the calculated wavevectors could be missed, as could a weak one to a uniform strain.", "The Debye temperature is that of a Debye spectrum with the same mean frequency, and can lie far from the usual one, which rests on the sound waves.", "The dispersion's lines are in the reciprocal axes of the conventional cell, and run from Γ up to the wave that doubles the primitive cell. A point with * is interpolated, which is least sure for the lowest branches, and can make a real mode imaginary. Without the LO–TO splitting, its longitudinal modes may be too low at ζ = 0, and any interpolated point is less sure.", "Wavevectors q are in the reciprocal axes of the conventional cell.", "The values leave out spin–orbit coupling.", "The remaining notes are on the crystal's structure and ground state.", "r²SCAN puts Cu's and Ag's filled d levels too high, so such a compound's gap is typically 0.6 to 1.1 eV too narrow, and can close."], "caution": "Some of these results are doubtful; see the notes after them.", "structure": {"cell": {"a": 5.582, "c": 10.882}, "sites": [["Cu", "4d", 0, 0.5, 0.25], ["Cd", "2a", 0, 0, 0], ["Sn", "2b", 0, 0, 0.5], ["S", "8i", 0.2416, 0.2416, 0.3603]], "relaxed_in": "r²SCAN", "starting_structure": "a calculated one from the Materials Project"}, "values": {"has_imaginary_modes": false, "highest_frequency_cm-1": 356, "optical_frequencies_at_gamma_cm-1": [61, 61, 74, 75, 93, 93, 136, 141, 141, 224, 224, 263, 266, 266, 270, 275, 283, 313, 328, 328, 346], "frequencies_at_zone_boundary_cm-1": {"q = (1/2, 1/2, 0)": [46, 52, 53, 54, 58, 62, 80, 84, 130, 132, 136, 139, 232, 240, 242, 256, 266, 272, 277, 285, 323, 324, 326, 355], "q = (0, 0, 1)": [50, 50, 61, 61, 62, 65, 83, 83, 111, 115, 146, 146, 238, 238, 255, 256, 258, 258, 282, 288, 323, 328, 328, 356], "q = (1/2, 0, 1/2)": [53, 55, 68, 71, 71, 80, 87, 88, 116, 120, 134, 135, 243, 247, 252, 256, 266, 267, 274, 278, 308, 335, 342, 347]}, "dispersion_cm-1": {"(ζ, 0, 0)": {"ζ = 0": [0, 0, 0, 61, 61, 74, 75, 93, 93, 136, 141, 141, 224, 224, 263, 266, 266, 270, 275, 283, 313, 328, 328, 346], "ζ = 1/4*": [33, 43, 62, 63, 66, 73, 78, 90, 91, 135, 137, 139, 231, 236, 258, 260, 264, 271, 276, 282, 309, 331, 336, 344], "ζ = 1/2*": [52, 61, 65, 68, 77, 82, 85, 86, 110, 127, 129, 137, 243, 248, 253, 259, 260, 270, 275, 276, 309, 335, 342, 346], "ζ = 3/4*": [54, 61, 65, 66, 67, 71, 83, 83, 115, 117, 137, 143, 239, 242, 254, 257, 261, 263, 281, 281, 312, 330, 342, 351], "ζ = 1": [50, 50, 61, 61, 62, 65, 83, 83, 111, 115, 146, 146, 238, 238, 255, 256, 258, 258, 282, 288, 323, 328, 328, 356]}, "(ζ, ζ, 0)": {"ζ = 0": [0, 0, 0, 61, 61, 74, 75, 93, 93, 136, 141, 141, 224, 224, 263, 266, 266, 270, 275, 283, 313, 328, 328, 346], "ζ = 1/8*": [25, 26, 49, 61, 65, 73, 77, 91, 92, 136, 140, 140, 227, 231, 261, 261, 266, 268, 278, 283, 311, 328, 334, 345], "ζ = 1/4*": [42, 50, 60, 61, 70, 79, 85, 87, 89, 136, 137, 138, 232, 248, 253, 254, 259, 271, 278, 282, 312, 327, 341, 344], "ζ = 3/8*": [50, 54, 58, 58, 64, 69, 74, 87, 116, 135, 136, 139, 235, 241, 246, 256, 265, 269, 277, 285, 317, 325, 333, 352], "ζ = 1/2": [46, 52, 53, 54, 58, 62, 80, 84, 130, 132, 136, 139, 232, 240, 242, 256, 266, 272, 277, 285, 323, 324, 326, 355]}, "(0, 0, ζ)": {"ζ = 0": [0, 0, 0, 61, 61, 74, 75, 93, 93, 136, 141, 141, 224, 224, 263, 266, 266, 270, 275, 283, 313, 328, 328, 346], "ζ = 1/4*": [19, 19, 34, 61, 61, 73, 74, 92, 92, 135, 142, 142, 225, 225, 261, 265, 265, 265, 279, 283, 316, 328, 328, 347], "ζ = 1/2*": [34, 34, 61, 61, 62, 70, 74, 88, 88, 133, 144, 144, 230, 230, 257, 260, 262, 262, 283, 284, 320, 328, 328, 350], "ζ = 3/4*": [46, 46, 61, 61, 64, 66, 85, 85, 94, 126, 145, 145, 235, 235, 256, 257, 259, 259, 282, 287, 323, 328, 328, 354], "ζ = 1": [50, 50, 61, 61, 62, 65, 83, 83, 111, 115, 146, 146, 238, 238, 255, 256, 258, 258, 282, 288, 323, 328, 328, 356]}}, "density_of_states": {"bin_width_cm-1": 20, "percent_of_modes": [0, 1, 9, 16, 8, 2, 12, 2, 0, 0, 0, 5, 12, 13, 3, 4, 7, 6]}, "mean_frequency_cm-1": 186, "mean_frequency_by_element_cm-1": {"Cu": 108, "Cd": 97, "Sn": 141, "S": 258}, "debye_temperature_of_the_mean_frequency_K": 356, "widest_gap_cm-1": 78, "branch_groups": [{"branches": 12, "range_cm-1": [0, 146], "kinetic_energy_percent": {"Cu": 45, "Cd": 22, "Sn": 20, "S": 13}}, {"branches": 8, "range_cm-1": [224, 288], "kinetic_energy_percent": {"S": 88}}, {"branches": 4, "range_cm-1": [308, 356], "kinetic_energy_percent": {"S": 87, "Sn": 13}}], "zero_point_energy_meV_per_atom": 34.5, "vibrational_free_energy_meV_per_atom": {"50 K": 34, "100 K": 29, "200 K": 9, "298 K": -21, "600 K": -156, "1000 K": -393}, "vibrational_entropy_J_per_K_mol_atoms": {"50 K": 4.9, "100 K": 12.6, "200 K": 25.0, "298 K": 33.8, "600 K": 50.5, "1000 K": 63.1}, "isochoric_heat_capacity_J_per_K_mol_atoms": {"50 K": 8.0, "100 K": 14.6, "200 K": 20.9, "298 K": 22.9, "600 K": 24.4, "1000 K": 24.8}, "isochoric_specific_heat_at_298_K_J_per_g_K": 0.377, "mean_on_site_force_constant_N_per_m": {"Cu": 55, "Cd": 93, "Sn": 206, "S": 137}, "rms_displacement_along_one_axis_at_298_K_Å": {"Cu": 0.134, "Cd": 0.121, "Sn": 0.095, "S": 0.102}, "rms_displacement_along_one_axis_at_0_K_Å": {"Cu": 0.055, "Cd": 0.045, "Sn": 0.038, "S": 0.051}, "rms_displacement_by_axis_at_298_K_Å": {"Cu": {"c": 0.14, "perpendicular to c": 0.132}, "Cd": {"c": 0.128, "perpendicular to c": 0.118}, "Sn": {"c": 0.095, "perpendicular to c": 0.095}, "S": {"c": 0.102, "perpendicular to c": 0.102}}}, "ground_state": {"method": "r²SCAN", "program": "dft", "energy_above_hull_meV_per_atom": 6, "magnetic_order": "none"}, "notes_on_the_results": {"notes": ["With so small a gap the electrons are smeared by 0.15 eV, as a metal's are, which can put some of them across it.", "The band gap in r²SCAN is too small for Born charges, so the LO–TO splitting is left out near Γ, and the top of each band of modes may be too low. So may the highest frequency, and any gap between the bands may be too wide or not be real.", "The zone's boundary is listed only where a wave doubles the cell. The softest mode there has 54% of its kinetic energy on Cd, 29% on Sn and 16% on S, and moves the atoms mostly perpendicular to c. Cd moves furthest."]}, "run_times": {"this_property": ["r²SCAN single point (8 atoms, 600 k-points): 21 s on 4 vCPUs (AMD EPYC).", "r²SCAN single point, 34 runs: from 17 s (8 atoms, 600 k-points) to 52 s (16 atoms, 300 k-points) on 16 vCPUs (AMD EPYC), summing to 21 min.", "phonopy, phonon spectrum and thermal properties from given force constants (8 atoms): 2 s on 4 vCPUs (AMD EPYC).", "phonopy, phonon density of states from given force constants (8 atoms): 2 s on 4 vCPUs (AMD EPYC).", "phonopy, phonon dispersion from given force constants (8 atoms): 2 s on 4 vCPUs (AMD EPYC).", "Together these used 5.6 vCPU-hours."]}}